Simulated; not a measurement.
{"formula": "AgCu2TaS4", "space_group": "P-42m", "property": "electronic permittivity and Born charges", "method": {"name": "HSE06 perturbation theory, with the ions held, on the structure from r²SCAN", "program": "dft", "known_error": "In our tests of HSE06 on 19 crystals without moments, the electronic permittivity was typically 2% from the measured one, and at worst 35% too low."}, "notes": ["The indices and the reflectance, at normal incidence, hold well below the gap and above the vibrations, and the polarisability is by Clausius and Mossotti's relation. A single permittivity is a mean over directions, and the single index and the reflectance follow from the mean electronic permittivity. The principal indices are listed lowest first, and the birefringence is their spread.", "Tensors have x along a and y in the plane of a and b, and a Born tensor is that of the atom at its site's listed position, with a row for each direction of the field.", "The structure's stability wasn't tested in HSE06.", "The values leave out spin–orbit coupling.", "The remaining notes are on the crystal's structure and ground state.", "r²SCAN puts Cu's and Ag's filled d levels too high, so such a compound's gap is typically 0.6 to 1.1 eV too narrow, and can close."], "structure": {"cell": {"a": 5.536, "c": 5.982}, "sites": [["Ag", "1a", 0, 0, 0], ["Cu", "2f", 0.5, 0, 0.5], ["Ta", "1c", 0, 0, 0.5], ["S", "4n", 0.2467, 0.2467, 0.287]], "relaxed_in": "r²SCAN", "starting_structure": "a calculated one, made by putting other elements into a structure from the Materials Project or the Crystallography Open Database and relaxing it with the learned potential PET-OMat"}, "values": {"electronic_permittivity": 4.85, "refractive_index": 2.2, "principal_refractive_indices": [2.144, 2.231, 2.231], "birefringence": 0.087, "reflectance_below_the_gap": 0.141, "electronic_polarisability_Å3_per_formula_unit": 24.6, "electronic_permittivity_tensor": [[4.98, 0, 0], [0, 4.98, 0], [0, 0, 4.6]], "born_charges_e": [{"site": "Ag", "mean": 0.58, "tensor": [[0.55, 0, 0], [0, 0.55, 0], [0, 0, 0.64]]}, {"site": "Cu", "mean": 0.27, "tensor": [[0.05, 0, 0], [0, 0.44, 0], [0, 0, 0.32]]}, {"site": "Ta", "mean": 2.34, "tensor": [[2.49, 0, 0], [0, 2.49, 0], [0, 0, 2.03]]}, {"site": "S", "mean": -0.86, "tensor": [[-0.88, -0.45, 0.44], [-0.45, -0.88, 0.44], [0.36, 0.36, -0.83]]}]}, "ground_state": {"method": "r²SCAN", "program": "dft", "energy_above_hull_meV_per_atom": 0, "magnetic_order": "none"}, "run_times": {"this_property": ["HSE06 single point (8 atoms, 36 k-points): 14 s on 16 vCPUs (AMD EPYC).", "HSE06 DFPT permittivity and Born charges with their ground state (8 atoms, 36 k-points, further k-points of its own for the field's response): 47 s on 16 vCPUs (AMD EPYC).", "Together these used 16 vCPU-minutes."]}}